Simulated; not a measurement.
{"formula": "Ba2Pd3InSn4", "space_group": "P-4m2", "property": "orbital make-up of the electronic states", "method": {"name": "r²SCAN, with Löwdin's projections of the states", "program": "our DFT code", "known_error": "In our tests on 61 crystals, our DFT code and VASP agreed within 0.05 eV on a centre and 1 point on a share nine times in ten, but another choice of orbitals often changes a share by 10 to 60% of itself, and typically moves a centre by 0.1 eV, or by 0.3 for an early metal's d and 0.7 for a metal's p."}, "notes": ["Our DFT code projects the states on free atoms' orbitals, made orthogonal by Löwdin's method, and our own script averages over energy, so counts and shares are approximate.", "A shell's centre is the mean energy of the middle 80% of its filled states, over all its element's atoms, and its marks are the means around their 10% and 90% points. Its count includes its share of the bonds, so a formally empty shell has one too.", "Energies are from the Fermi level, and states are counted down to −12 eV, or −17 for Ba 5p, In 5s, In 5p, Sn 5s and Sn 5p. A shell may have gaps between its marks, so its centre is a mean and needn't be a level. Weight in a distant band can pull a mark far out, and the centre too.", "Densities of states are of both spins, and are converged to about 5%, except beside narrow peaks and in dips. Those at the Fermi level are averaged over about 0.1 eV, so beside a steep edge they take in its tail.", "The rest of the states lies in shells that aren't named, such as most elements' outer s, or in no orbital, as between the atoms. Most metals' empty p shells aren't projected on, so their neighbours' counts and shares take in part of that weight.", "The empty d shell of Ba is projected on for the shares, and not for the counts.", "The d shell of Ba is wide enough to take in part of the neighbours' states, so its weight at the Fermi level can be too high.", "These states are calculated without spin–orbit coupling, which would split Ba 5p, In 5p and Sn 5p."], "values": {"filled_shells": {"Ba 5p": {"electrons_per_atom": 6.0, "centre_eV": -13.51, "lower_mark_eV": -13.6, "upper_mark_eV": -12.8}, "Pd 4d": {"electrons_per_atom": 9.4, "centre_eV": -2.97, "lower_mark_eV": -4.1, "upper_mark_eV": -1.7}, "In 5s": {"electrons_per_atom": 1.1, "centre_eV": -6.08, "lower_mark_eV": -8.9, "upper_mark_eV": -2.1}, "In 5p": {"electrons_per_atom": 2.2, "centre_eV": -3.49, "lower_mark_eV": -8.2, "upper_mark_eV": -0.8}, "Sn 5s": {"electrons_per_atom": 1.5, "centre_eV": -7.3, "lower_mark_eV": -9.1, "upper_mark_eV": -2.3}, "Sn 5p": {"electrons_per_atom": 3.0, "centre_eV": -2.53, "lower_mark_eV": -6.0, "upper_mark_eV": -0.4}}, "states_at_the_fermi_level_per_eV_per_atom": 0.42, "mean_states_per_eV_per_atom_in_ranges_from_the_fermi_level": {"−1.5 to 0 eV": 0.55, "−0.3 to 0 eV": 0.47, "0 to 0.3 eV": 0.41, "0 to 1.5 eV": 0.34}, "shares_at_the_fermi_level_percent": {"Sn 5p": 46, "Ba 5d": 20, "Pd 4d": 17, "Sn 5s": 5, "In 5p": 4, "In 5s": 1, "the rest": 7}, "states_at_the_fermi_level_per_eV_per_atom_of_its_element": {"Ba 5d": 0.42, "Pd 4d": 0.24, "In 5s": 0.043, "In 5p": 0.19, "Sn 5s": 0.056, "Sn 5p": 0.48}}, "structure": {"cell": {"a": 4.727, "c": 11.433}, "sites": [["Ba", "2g", 0, 0.5, 0.2542], ["Pd", "1a", 0, 0, 0], ["Pd", "2g", 0, 0.5, 0.6202], ["In", "1b", 0.5, 0.5, 0], ["Sn", "1c", 0.5, 0.5, 0.5], ["Sn", "1d", 0, 0, 0.5], ["Sn", "2g", 0, 0.5, 0.8573]], "relaxed_in": "r²SCAN", "starting_structure": "a calculated one from the Alexandria database"}, "ground_state": {"method": "r²SCAN", "program": "our DFT code", "energy_above_hull_meV_per_atom": 24, "magnetic_order": "none"}, "notes_on_the_results": {"notes": ["Within 1.5 eV of the Fermi level the density of states, per eV and atom and averaged over about 0.1 eV, is highest (0.70) at −0.70 eV. Within 1.5 eV of the Fermi level it is lowest (0.17) at +1.40 eV."]}, "run_times": {"this_property": ["Our DFT code, r²SCAN single point with density of states, 2 runs (10 atoms, 192 k-points, 1,176-point k-mesh for the density of states): 38 to 41 s each on 16 vCPUs (AMD EPYC).", "Of these, the runs added for the analysis of the shells (methods run: r²SCAN) used 11 vCPU-minutes.", "Of these, the runs added for the analysis of the Fermi level (methods run: r²SCAN) used 10 vCPU-minutes.", "A calculation may also rest on runs that weren't added for it."]}}